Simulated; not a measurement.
{"formula": "Sc4OsCl4", "space_group": "C2/c", "property": "orbital make-up of the electronic states", "method": {"name": "r²SCAN, with Löwdin's projections of the states", "program": "our DFT code", "known_error": "In our tests on 61 crystals, our DFT code and VASP agreed within 0.05 eV on a centre and 1 point on a share nine times in ten, but another choice of orbitals often changes a share by 10 to 60% of itself, and typically moves a centre by 0.1 eV, or by 0.3 for an early metal's d and 0.7 for a metal's p."}, "notes": ["Our DFT code projects the states on free atoms' orbitals, made orthogonal by Löwdin's method, and our own script averages over energy, so counts and shares are approximate.", "A shell's centre is the mean energy of the middle 80% of its filled states, over all its element's atoms, and its marks are the means around their 10% and 90% points. Its count includes its share of the bonds, so a formally empty shell has one too.", "Energies are from the valence-band top, and states are counted down to −12 eV, or −17 for Sc 3d and Cl 3p. A shell may have gaps between its marks, so its centre is a mean and needn't be a level. Weight in a distant band can pull a mark far out, and the centre too.", "The shares of the highest filled and the lowest empty state are means over any states that are degenerate with them. Those within 0.3 eV can differ, since a flatter band nearby can outweigh that state.", "The rest of the states lies in shells that aren't named, such as most elements' outer s, or in no orbital, as between the atoms. Most metals' empty p shells aren't projected on, so their neighbours' counts and shares take in part of that weight.", "The d shell of Sc is wide enough to take in part of the neighbours' states, so its weight in the filled states can be too high.", "These states are calculated without spin–orbit coupling, which would split Os 5d.", "The remaining notes are on the crystal's structure and ground state.", "With spin–orbit coupling a gap in r²SCAN is usually too narrow, so it needn't be nearer the real one than the gap without."], "structure": {"cell": {"a": 11.408, "b": 11.266, "c": 6.147, "beta": 90.77}, "sites": [["Sc", "8f", 0.0774, 0.1822, 0.484], ["Sc", "8f", 0.1803, 0.0772, 0.0135], ["Os", "4e", 0, 0.9903, 0.25], ["Cl", "8f", 0.1205, 0.3025, 0.1011], ["Cl", "8f", 0.1944, 0.3867, 0.6022]], "relaxed_in": "r²SCAN", "starting_structure": "a calculated one from the Materials Project"}, "values": {"filled_shells": {"Sc 3d": {"electrons_per_atom": 1.7, "centre_eV": -2.24, "lower_mark_eV": -6.3, "upper_mark_eV": -0.2}, "Os 5d": {"electrons_per_atom": 7.0, "centre_eV": -2.4, "lower_mark_eV": -3.2, "upper_mark_eV": -1.6}, "Cl 3p": {"electrons_per_atom": 5.5, "centre_eV": -6.06, "lower_mark_eV": -7.2, "upper_mark_eV": -4.9}}, "shares_within_0.3_eV_of_the_valence_band_top_percent": {"Sc 3d": 77, "Cl 3p": 2, "the rest": 21}, "shares_within_0.3_eV_of_the_conduction_band_bottom_percent": {"Sc 3d": 87, "Os 5d": 6, "Cl 3p": 1, "the rest": 6}, "shares_of_the_highest_filled_state_percent": {"Sc 3d": 80, "Cl 3p": 1, "the rest": 19}, "shares_of_the_lowest_empty_state_percent": {"Sc 3d": 88, "Os 5d": 6, "the rest": 6}}, "ground_state": {"method": "r²SCAN", "program": "our DFT code", "energy_above_hull_meV_per_atom": 0, "magnetic_order": "none"}, "notes_on_the_results": {"notes": ["The remaining notes are on the crystal's structure and ground state.", "At its size, the gap in r²SCAN is typically 20 to 40% too narrow, by our tests, and can be under half the real one."]}, "run_times": {"this_property": ["Our DFT code, r²SCAN single point with density of states (18 atoms, 80 k-points, 441-point k-mesh for the density of states): 41 s on 16 vCPUs (AMD EPYC)."]}}